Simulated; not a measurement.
{"formula": "Tl2Ag2ThS4", "space_group": "C2/m", "property": "refractive index and optical absorption", "method": {"name": "r²SCAN+rVV10 by independent particles, moved to HSE06's gap, without excitons, local fields, phonons or spin–orbit coupling", "program": "dft", "known_error": "In our tests on 54 crystals with direct gaps over 1.2 eV, it missed the refractive index measured below the gap by 3% on average, while Abbe numbers were about a quarter too high, and absorption near the edge was often only half the measured."}, "notes": ["If p, d or f levels of Tl form a band edge, spin–orbit coupling mixes them, which can brighten a weak or forbidden transition, though not one that parity forbids, and can shrink the spread between polarisations.", "The onsets share the error of HSE06's gap. In our tests on 80 compounds of Cu or Ag, HSE06 missed the measured gap by 0.35 eV on average, and was usually too narrow.", "Coordinates of k are in the reciprocal axes of the conventional cell.", "The remaining notes are on the crystal's structure and ground state.", "r²SCAN+rVV10 puts Cu's and Ag's filled d levels too high, so such a compound's gap is typically 0.6 to 1.1 eV too narrow, and can close."], "caution": "Some of these results are doubtful; see the notes after them.", "values": {"refractive_index_at_long_wavelengths": 2.73, "electronic_permittivity": 7.47, "refractive_index_at_589_nm": 3.02, "refractive_index_at_589_nm_by_polarisation": {"along b": 2.99, "at 27° from c": 3.01, "at 49° from a": 3.07}, "birefringence_at_long_wavelengths": 0.077, "birefringence_at_589_nm": 0.082, "abbe_number": null, "onset_of_direct_absorption_at_1_per_μm_eV": 2.34, "onset_above_band_gap_eV": 0.32, "onset_of_direct_absorption_at_10_per_μm_eV": 3.13, "direct_absorption_at_589_nm_per_μm": 0, "efficiency_of_an_ideal_solar_cell_0.5_μm_thick_by_direct_absorption_percent": 14.0}, "structure": {"cell": {"a": 15.065, "b": 4.175, "c": 7.605, "beta": 111.48}, "sites": [["Tl", "4i", 0.1392, 0, 0.5709], ["Ag", "4i", 0.3183, 0, 0.0163], ["Th", "2a", 0, 0, 0], ["S", "4i", 0.1982, 0, 0.201], ["S", "4i", 0.4907, 0, 0.2396]], "relaxed_in": "r²SCAN+rVV10", "starting_structure": "a calculated one from the Alexandria database"}, "ground_state": {"method": "r²SCAN+rVV10", "program": "dft", "energy_above_hull_meV_per_atom": 3, "magnetic_order": "none"}, "notes_on_the_results": {"notes": ["Every transition is moved up by 0.50 eV, which makes the least direct gap 2.12 eV, as in HSE06. The band gap in HSE06 is 2.02 eV, and without phonons nothing is absorbed between the two.", "The transition across r²SCAN+rVV10's least direct gap, at the zone-boundary point k = (0, 0, 0.5), is weak: its Kane energy 2|p|²/m is 0.37 eV, as a mean over polarisations. The first transition at that point whose mean Kane energy is 1 eV or more lies 0.55 eV higher.", "Some polarisation reaches 1 per μm at 2.19 eV, and at 2.53 eV all of them do, a spread of 0.34 eV. The first polarisation lies along b and the last at 5° from a, 90° apart.", "Up to 9 eV, the mean ε₂, smoothed by 0.1 eV, has a peak of 13 at 4.3 eV.", "The mean index rises by 0.3096 from 656 to 486 nm, for an Abbe number of 6.5, which doesn't count, since the crystal absorbs at or near those wavelengths.", "Sunlight (AM1.5G) offers 14.1 mA/cm² above the band gap of 2.02 eV, of which a film 500 nm thick on a mirror, with no reflection at its front, absorbs 8.9 by direct transitions. With only the radiative loss of a perfect absorber with that gap, a film's efficiency would be 14.0%.", "Spin–orbit coupling, which is left out, narrows the least direct gap by 0.08 eV, and may move the onsets by as much. The absorption at 589 nm could then be much stronger."]}, "run_times": {"this_property": ["HSE06 single point with band energies (9 atoms, 48 k-points, bands at 4 k-points): 17 s on 16 vCPUs (AMD EPYC).", "r²SCAN+rVV10 single point with independent-particle optics (9 atoms, 80 k-points, 104 bands, k·p interpolation between the k-points): 42 s on 4 vCPUs (AMD EPYC).", "r²SCAN+rVV10 single point with independent-particle optics (9 atoms, 80 k-points, 1 k-point for the optics, 29 empty bands): 17 s on 4 vCPUs (AMD EPYC).", "Together these used 8.5 vCPU-minutes."]}}